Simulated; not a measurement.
{"formula": "Ag3SeF", "space_group": "P2_1/c", "property": "relaxed structure and formation energy", "method": {"name": "r²SCAN", "program": "dft", "known_error": "On compounds other than oxides and halides in our tests, it missed measured formation enthalpies by 0.06 eV per atom and volumes by 1.6% on average. Its competing phases and elements may have used one too. Put on one zero, their energies agreed within 0.13 meV per atom in nine of ten, but about one magnetic run in fifty ended in another state."}, "notes": ["A learned potential took the relaxation's first steps, and DFT finished it. No distortion of lower symmetry was looked for, except any that an order of spins or orbitals brings, so the crystal may be unstable against one.", "The hull is built from a list of measured and predicted phases of these elements, in the same method. Most of those were relaxed by a learned potential and then loosely by DFT, which in a few left the potential's cell as it was.", "In our tests the cohesive energies of 22 transition metals missed by 0.4 eV per atom on average, and a compound carries its elements' errors in proportion.", "A label such as Ag1 counts that element's sites, in the structure's order.", "The formation energy is relative to fcc Ag, trigonal Se and F₂ molecules.", "Our list of phases has no other structure of this formula, so none was compared.", "r²SCAN puts Cu's and Ag's filled d levels too high, so such a compound's gap is typically 0.6 to 1.1 eV too narrow, and can close."], "caution": "Some of these results are doubtful; see the notes after them.", "structure": {"cell": {"a": 6.866, "b": 5.444, "c": 11.288, "beta": 114.41}, "sites": [["Ag", "4e", 0.0663, 0.0573, 0.2485], ["Ag", "4e", 0.1416, 0.2074, 0.9926], ["Ag", "4e", 0.3929, 0.0148, 0.8593], ["Se", "4e", 0.215, 0.7041, 0.96], ["F", "4e", 0.3778, 0.1918, 0.2144]], "relaxed_in": "r²SCAN", "before_relaxation": {"source": "a calculated one from the Open Quantum Materials Database", "space_group": "P2_1/c", "cell": {"a": 6.883, "b": 5.473, "c": 11.388, "beta": 113.81}, "sites": [["Ag", "4e", 0.0626, 0.0568, 0.2484], ["Ag", "4e", 0.1364, 0.2092, 0.9923], ["Ag", "4e", 0.3965, 0.0232, 0.862], ["Se", "4e", 0.215, 0.7038, 0.9585], ["F", "4e", 0.3775, 0.1912, 0.2123]]}}, "values": {"formation_energy_eV_per_atom": -0.573, "energy_above_hull_meV_per_atom": 0, "cohesive_energy_eV_per_atom": 2.98, "band_gap_eV": 0.21, "gap_is_direct": false, "least_direct_gap_eV": 0.22, "density_g_per_cm3": 7.29, "volume_Å3_per_atom": 19.21, "magnetic_order": "none", "dimensions_of_bonding": 3, "is_polar": false, "nearest_neighbours_Å": {"Ag–F": 2.26, "Ag–Se": 2.6}, "neighbours": {"Ag1": "1 F at 2.44 Å, 2 Se at 2.60 and 2.68 Å and 6 Ag at 2.87 to 3.11 Å", "Ag2": "1 F at 2.36 Å, 3 Se (1 at 2.76, 1 at 2.80 and 1 at 2.84 Å) and 6 Ag at 2.88 to 3.24 Å", "Ag3": "2 F at 2.26 and 2.35 Å (85° apart), 2 Se at 2.61 and 3.03 Å and 5 Ag at 2.90 to 3.17 Å", "Se": "7 Ag at 2.60 to 3.03 Å", "F": "4 Ag at 2.26 to 2.44 Å"}, "lowest_mixture_of_other_formulas": [{"formula": "Ag2Se", "space_group": "P2_12_12_1", "share_of_atoms": 0.4, "formation_energy_eV_per_atom": -0.132, "structure_is_from": "the Materials Project"}, {"formula": "Ag3SeF2", "space_group": "Immm", "share_of_atoms": 0.4, "formation_energy_eV_per_atom": -0.848, "structure_is_from": "Alexandria"}, {"formula": "Ag2F", "space_group": "P-3m1", "share_of_atoms": 0.2, "formation_energy_eV_per_atom": -0.847, "structure_is_from": "the Materials Project"}], "energy_above_that_mixture_meV_per_atom": -11}, "notes_on_the_results": {"notes": ["With a gap as narrow as this crystal's, r²SCAN can put the wrong valley lowest, as it does in Ge.", "Through its 2 Se and 1 F, Ag1 shares an edge with 1 Ag, and corners with 13 Ag (Ag–Se/F–Ag 63 to 143°). Through its 3 Se and 1 F, Ag2 shares edges with 4 Ag, and corners with 13 Ag (Ag–Se/F–Ag 63 to 150°). Through its 2 Se and 2 F, Ag3 shares edges with 2 Ag, and corners with 14 Ag (Ag–Se/F–Ag 65 to 146°).", "The relaxed crystal is itself among the listed phases, one from OQMD.", "No moments survive from a start with parallel spins.", "The band gap is indirect, from Γ to a point near k = (0.02, 0, −0.13). At their nearest, the two edges' k-points lie 0.07 Å⁻¹ apart. The least direct gap lies at Γ. Here k is in the reciprocal axes of the conventional cell."]}, "run_times": {"relaxation_and_ground_state": ["The learned potential PET-MAD, first guess at the structure, which DFT may not use (20 atoms): 14 s on 4 vCPUs (AMD EPYC).", "r²SCAN single point, 2 runs (20 atoms): 19 s (36 k-points, light settings) and 32 s (32 k-points, spin-polarised) on 4 vCPUs (AMD EPYC).", "r²SCAN single point, 3 runs (20 atoms): from 10 s (36 k-points, spin-polarised, light settings) to 17 s (120 k-points) on 16 vCPUs (AMD EPYC), summing to 44 s.", "r²SCAN relaxation (20 atoms, 60 k-points, 5 steps): 20 s on 16 vCPUs (AMD EPYC).", "r²SCAN single point with band energies, 4 runs (20 atoms, 60 k-points): from 11 s (bands at 5 k-points) to 27 s (bands at 123 k-points) on 16 vCPUs (AMD EPYC), summing to 64 s.", "Together these used 38 vCPU-minutes."]}}